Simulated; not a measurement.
{"step": "SiBr2I2* → SiBr2I* + I*", "face": "HfSi(210)", "about": "Part of a network of reactions for the thermal atomic layer deposition of HfSi on itself. The slab was cut from the crystal at rev-vdW-DF2's lattice (a = 6.878, b = 3.778, c = 5.234 Å), and is 6.0 Å thick, with its lowest 42% of atoms held and Si outermost. In rev-vdW-DF2 it had the lowest surface energy of 39 endings of 9 low-index faces that aren't polar, each in its smallest cell, at chemical potentials midway between those of the film's equilibria with its two neighbouring solids. In rev-vdW-DF2's tests of this slab with Cl, CO and an adatom, a finer k-mesh than the energies' moved an energy of adsorption by up to 0.004 eV (0.2%), a wider cell (where the site was the same) by 0.009 eV (0.5%), and more held layers by 0.07 eV (4.1%), where the percentages are of those energies' mean size.", "method": "Plane-wave PAW DFT in our DFT code. rev-vdW-DF2 made the structures and vibrations, from starts that learned potentials proposed, and r²SCAN+rVV10, optB88-vdW and RPBE are single points on those structures. optB88-vdW is close kin to rev-vdW-DF2, so their agreement shows little, and RPBE has no dispersion, so it binds large fragments too weakly. A star marks what is adsorbed. Each fragment is alone in its cell on a clean face, where a film that grows is crowded and rough. Energies are electronic, with no zero-point energy unless they say so. The slab is Hf24Si24, with its lowest 20 atoms held, in a cell of 1.07 nm² by 22.5 Å, with a dipole correction. Its k-mesh is 2×2 shifted for structures and 3×3 for energies, which are extrapolated from a Gaussian smearing of 0.2 eV. Each energy had a search for lower electronic states. rev-vdW-DF2's also tested for a magnet, and the other methods have spin only where it found one. Wavenumbers are with the slab held still, so by the reduced mass the stretch of a bond to one of its atoms is too low, by up to about half where that atom is much the lighter. Reactants and products are each at their lowest found, and apart, from runs that aren't among those timed here. For a metal complex that any cycle doses, a whole silane, H2, O2, O3 and N2O, that is only among the forms in which it lands from the gas. Free molecules and solids were relaxed in rev-vdW-DF2 too, in cells and meshes of their own, and each method has one cutoff for them and the slab. Atoms count as bonded within 1.22 times the sum of their covalent radii plus 0.1 Å, and hollows of different stacking aren't told apart.", "search": "The learned potential PET-MAD began 18 scans and 40 guesses with the bonds half made, and refined the lowest, which it also tried at 24 other places. Another learned potential climbed from 32 copies of the lowest tops. DFT tried 2 of the lowest paths, and a lower one may exist. Moves between sites and conformers are taken to be faster than the step. One calculator jumped between all these structures, which is the likely cause of any warning on its trajectory's energy.", "known_errors": ["Against 15 barriers of small molecules on Ru, Rh, Ir and NiAl, derived from measurements (three are those of functionals that match molecular beams, one of them RPBE), the mean absolute error was 0.41 eV (46% of the mean size) in rev-vdW-DF2, 0.50 (55%) in r²SCAN+rVV10, 0.35 (39%) in optB88-vdW and 0.16 (18%) in RPBE. On average rev-vdW-DF2 put the 7 from the gas 0.56 eV (77%) too low, the 5 splittings on the surface 0.29 eV (31%) too low and the 3 recombinations 0.28 eV (22%) too high. In rev-vdW-DF2, 29 differences between them of over 0.2 eV (0.87 on average) were 58% off, and 86% had the right sign. So rev-vdW-DF2 missed our pass mark (0.2 eV and 25%, with differences under 50% off and 85% right in sign). RPBE met it. Trends between faces are barely tested. No measured case had a halogen, a precursor or a large ligand, or was on Mo or a silicide.", "A random 162 steps were searched again on PET-MAD alone, about three times as hard and from another seed. In rev-vdW-DF2 its top was over 0.1 eV lower (about 14% of a typical barrier) in 24, and that much higher in 11. Only 10 of the lower ones were converged saddles that lead to the products, and those were at most 0.5 eV lower.", "As a test of the program alone, VASP made r²SCAN+rVV10 single points on the same structures for 1099 steps of smaller fragments without spin. Its barriers differed from our DFT code's by a mean 0.004 eV (0.6% of their mean size), and by at most 0.03."], "outcome": "The top is a saddle that was converged on DFT's forces, with a negative curvature along its mode. DFT relaxations from its two sides gave the structures before and after it. Those could stop at 0.05 eV/Å, so either may be a shelf and no true minimum. The Si–I distance is already 3.42 Å in the minimum before this saddle, which is past what counts as a bond. ", "reaction_energy_eV": {"rev-vdW-DF2": -0.38, "r²SCAN+rVV10": -0.55, "optB88-vdW": -0.38, "RPBE": -0.88, "range": "0.50 eV, 91% of their mean size (0.17 eV without RPBE)", "signs": "agree"}, "in_rev-vdW-DF2": {"apart": {"SiBr2I2*": "Br to 2 Hf (×2); Si to 1 Si; I to 1 Hf (×2)", "SiBr2I*": "Br to 1 Hf; Si to 1 Hf; I to 1 Hf", "I*": "I to 1 Hf"}, "along_the_path": {"before": {"eV_against_the_top_on_the_structures_mesh": -0.03, "parting_Si2–I4_Å": 3.42, "bonded": "Br to 1 Hf (×2); Si to 1 Si; I to 2 Hf; I to 1 Hf"}, "top": {"eV_against_the_top_on_the_structures_mesh": 0.0, "parting_Si2–I4_Å": 3.75, "bonded": "Br to 1 Hf (×2); Si to 1 Si; I to 2 Hf (×2)"}, "after": {"eV_against_the_top_on_the_structures_mesh": -0.57, "parting_Si2–I4_Å": 4.77, "bonded": "Br to 1 Hf (×2); Si to 2 Hf and 1 Si; I to 2 Hf; I to 1 Hf"}}, "at_the_top": {"bonds_to_the_slab_Å": {"Br1–Hf(s)": [2.63], "Si2–Si(s)": [2.39], "Br3–Hf(s)": [2.61], "I4–Hf(s)": [2.96, 3.26], "I5–Hf(s)": [3.11, 3.47]}, "own_bonds_Å": {"Br1–Si2": 2.69, "Si2–Br3": 2.79, "Si2–I5": 2.8}, "bader_charge_e": -1.44, "bader_charges_e": {"Br1": -0.55, "Si2": 0.59, "Br3": -0.56, "I4": -0.5, "I5": -0.42}, "work_function_eV": {"clean": 4.4, "with_it": 4.85}, "d_band_centre_of_the_bonded_atoms_when_clean_eV": 1.4, "largest_move_of_a_slab_atom_Å": 0.22, "wavenumbers_cm-1": "22i 35 38 45 52 57 66 75 85 100 106 153 157 172 252", "structure_Å": "Br1 0.00 0.00 2.36; Si2 -1.95 -1.84 2.17; Br3 -3.85 -3.88 2.33; I4 0.70 -4.49 2.06; I5 -4.02 0.05 2.15; Hf(s) 0.12 -0.06 -0.27; Si(s) -1.53 -2.33 -0.13; Hf(s) -3.88 -3.64 -0.27; Hf(s) -0.78 -4.95 -0.82; Hf(s) 2.42 -4.73 -0.33; Hf(s) -3.23 -0.32 -0.84; Hf(s) -6.19 1.02 -0.38"}}, "notes": ["Past the top further bonds part, to give SiBr* + Br* + 2 I*, so the path doesn't end at the equation's products, and any backward rate follows only from detailed balance.", "In rev-vdW-DF2, r²SCAN+rVV10, optB88-vdW, RPBE the top lies below the reactants or the products, so the barrier is at least the rise to the higher of those."], "doubts": ["Some of these results are doubtful; see the notes after them."], "notes_on_the_results": {"doubts": ["On PET-MAD the molecule broke as it landed in 82 of 112 tries, so it probably also has a faster way to split than this one."]}, "run_times": ["a search for a fragment's poses with the learned potential PET-MAD (53 atoms): 509 s on 16 vCPUs (AMD EPYC).", "a search for a step's saddles with the learned potential PET-MAD (53 atoms): 620 s on 16 vCPUs (AMD EPYC).", "rev-vdW-DF2 search for a saddle and its ends in our DFT code, with the learned potential PET-MAD choosing the steps, 4 runs (53 atoms): 263 to 326 s each on 16 vCPUs (AMD EPYC, Intel Xeon).", "rev-vdW-DF2 relaxation of a slab in our DFT code (48 atoms): 69 s on 16 vCPUs (Intel Xeon).", "rev-vdW-DF2 single point on a slab in our DFT code, with a search for lower electronic states, 3 runs (48 to 53 atoms): 25 to 631 s each on 16 vCPUs (Intel Xeon).", "r²SCAN+rVV10 single point on a slab in our DFT code, with a search for lower electronic states, 2 runs (48 to 53 atoms): 78 to 90 s each on 16 vCPUs (AMD EPYC).", "optB88-vdW single point on a slab in our DFT code, with a search for lower electronic states, 2 runs (48 to 53 atoms): 50 to 70 s each on 16 vCPUs (AMD EPYC, Intel Xeon).", "RPBE single point on a slab in our DFT code, with a search for lower electronic states, 2 runs (48 to 53 atoms): 24 to 28 s each on 16 vCPUs (AMD EPYC).", "searches for saddles and their ends with a learned potential, and not DFT (53 atoms): 20 s on one shared H100.", "rev-vdW-DF2 force constants of an adsorbate by finite differences in our DFT code (53 atoms): 283 s on 16 vCPUs (AMD EPYC)."]}